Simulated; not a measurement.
{"formula": "Y3MgAg2", "space_group": "P4/mmm", "property": "orbital make-up of the electronic states", "method": {"name": "r²SCAN, with Löwdin's projections of the states", "program": "our DFT code", "known_error": "In our tests on 61 crystals, our DFT code and VASP agreed within 0.05 eV on a centre and 1 point on a share nine times in ten, but another choice of orbitals often changes a share by 10 to 60% of itself, and typically moves a centre by 0.1 eV, or by 0.3 for an early metal's d and 0.7 for a metal's p."}, "notes": ["Our DFT code projects the states on free atoms' orbitals, made orthogonal by Löwdin's method, and our own script averages over energy, so counts and shares are approximate.", "A shell's centre is the mean energy of the middle 80% of its filled states, over all its element's atoms, and its marks are the means around their 10% and 90% points. Its count includes its share of the bonds, so a formally empty shell has one too.", "Energies are from the Fermi level, and states are counted down to −12 eV, or −17 for Y 4d. A shell may have gaps between its marks, so its centre is a mean and needn't be a level. Weight in a distant band can pull a mark far out, and the centre too.", "Densities of states are of both spins, and are converged to about 5%, except beside narrow peaks and in dips. Those at the Fermi level are averaged over about 0.1 eV, so beside a steep edge they take in its tail.", "The rest of the states lies in shells that aren't named, such as most elements' outer s, or in no orbital, as between the atoms. Most metals' empty p shells aren't projected on, so their neighbours' counts and shares take in part of that weight.", "The d shell of Y is wide enough to take in part of the neighbours' states, so its weight in the filled states and at the Fermi level can be too high."], "values": {"filled_shells": {"Y 4d": {"electrons_per_atom": 2.2, "centre_eV": -1.56, "lower_mark_eV": -4.5, "upper_mark_eV": -0.2}, "Ag 4d": {"electrons_per_atom": 9.7, "centre_eV": -5.2, "lower_mark_eV": -5.5, "upper_mark_eV": -4.8}}, "states_at_the_fermi_level_per_eV_per_atom": 0.77, "mean_states_per_eV_per_atom_in_ranges_from_the_fermi_level": {"−1.5 to 0 eV": 0.67, "−0.3 to 0 eV": 0.68, "0 to 0.3 eV": 0.85, "0 to 1.5 eV": 0.88}, "shares_at_the_fermi_level_percent": {"Y 4d": 69, "Ag 4d": 3, "the rest": 29}, "states_at_the_fermi_level_per_eV_per_atom_of_its_element": {"Y 4d": 1.06, "Ag 4d": 0.06}}, "structure": {"cell": {"a": 3.652, "c": 11.309}, "sites": [["Y", "1a", 0, 0, 0], ["Y", "2g", 0, 0, 0.3173], ["Mg", "1d", 0.5, 0.5, 0.5], ["Ag", "2h", 0.5, 0.5, 0.165]], "relaxed_in": "r²SCAN", "starting_structure": "a calculated one from the Alexandria database"}, "ground_state": {"method": "r²SCAN", "program": "our DFT code", "energy_above_hull_meV_per_atom": 9, "magnetic_order": "none"}, "notes_on_the_results": {"notes": ["Within 1.5 eV of the Fermi level the density of states, per eV and atom and averaged over about 0.1 eV, is highest (1.72) at +0.60 eV. It stays above half of that from +0.43 to +0.72 eV. Within 1.5 eV of the Fermi level it is lowest (0.30) at the lower end of that range."]}, "run_times": {"this_property": ["Our DFT code, r²SCAN single point with density of states (6 atoms, 400 k-points, 1,944-point k-mesh for the density of states): 37 s on 4 vCPUs (AMD EPYC)."]}}